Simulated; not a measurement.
{"material": "amorphous Al₇₇La₂₃ oxide", "family": "silicate glasses and oxynitrides", "design": {"base": "Al", "second": "La", "second_percent": 23, "third": null, "third_percent": 0, "fourth": null, "fourth_percent": 0, "nitrogen": 0}, "nominal_atomic_percent": {"Al": 30.8, "La": 9.2, "O": 60.0}, "method": "One cell of this glass, which learned potentials quenched from the melt and DFT then relaxed. One cell's values scatter about the glass's. Springs kept the hot anions from pairing. So fast a quench leaves more disorder than a real glass has, and the composition may really crystallise or unmix. VASP then calculated the cells in r²SCAN+rVV10 at one k-point, without spin. A learned potential proposes how the ions follow a strain or a field, and directions in which it slides are pinned. That can leave one cell's modulus a fifth too high. The moduli are Voigt's averages, an upper bound. Neighbours are counted within 1.32 times the cation's usual distance to its three nearest anions, and their means are over the cations. The mean bond length averages each kind of bond's median. The formation energy is from the elements' crystals and molecules, with no correction. The electrons' responses are plain r²SCAN's. The spectrum is of independent electrons on a finer mesh, with the empty bands raised by HSE06's shift. Tauc's line is fitted where α is 30,000 to 200,000 per cm, and no gap is given where it ends well below the cells' lowest transitions. The index is at 633 nm, from ε∞ in a finite field, with that spectrum's dispersion.", "check_against_measurements": {"summary": "Against measurements on dense films and bulk glasses of oxides and oxynitrides, this method's mean error, and its root-mean-square error in a change, were: density 1% low and 5% (45 cases); Young's modulus 18% low and 21% (29 cases); index 1% high and 3% (34 cases); dielectric constant κ 3% low and 37% (76 cases); Tauc gap 13% low and 23% (31 cases, and 1 with no value). Over amorphous materials of all sorts, they were 1% high and 2% for 50 bond lengths, and 1% high and 13% for 53 coordination numbers. No formation energy or thermal conductivity was compared.", "properties": {"density": {"bar": "met", "least_change_taken_as_resolved": "12%"}, "Young's modulus": {"bar": "missed, with an error in a change of 21% (23% among films), against a bar of 11% and 64% for predicting no change", "least_change_taken_as_resolved": "26%"}, "refractive index": {"bar": "missed, with an error in a change of 4.1% among films, against a bar of 3.5% and 19% for predicting no change", "least_change_taken_as_resolved": "7%"}, "dielectric constant κ": {"bar": "missed, with an error in a change of 37% (45% among films), against a bar of 15% and 90% for predicting no change", "least_change_taken_as_resolved": "57%"}, "Tauc gap": {"bar": "missed, with an error in a change of 23%, against a bar of 9% and 39% for predicting no change", "least_change_taken_as_resolved": "26%"}, "mean bond length": {"bar": "missed, with an error in a change of 2.7% among films, against a bar of 2% and 22% for predicting no change", "least_change_taken_as_resolved": "4%"}, "mean coordination number": {"bar": "missed, with an error in a change of 13% (15% among films), against a bar of 10% and 69% for predicting no change", "least_change_taken_as_resolved": "17%"}}}, "atoms_in_the_cell": {"Al": 30, "La": 10, "O": 60}, "density_g_per_cm3": 4.18, "youngs_modulus_gpa": 115.944, "mean_coordination": 5.1, "mean_bond_length_angstrom": 2.062, "formation_energy_ev_per_atom": -3.389, "static_dielectric_constant": 14.29, "refractive_index": 1.789, "tauc_gap_ev": 6.235, "bulk_modulus_gpa": 95.133, "shear_modulus_gpa": 44.701, "electronic_dielectric_constant": 3.141, "hse06_gap_between_levels_at_gamma_ev": 5.517, "failures": [], "structure_from_the_learned_potential": {"cubic_cell_side_angstrom": 10.8, "positions_angstrom": {"Al": [[4.49, 1.854, 9.145], [4.549, 4.48, 10.283], [5.823, 6.979, 6.465], [7.27, 0.424, 9.645], [10.14, 6.993, 5.287], [0.848, 10.553, 4.298], [4.638, 5.064, 4.549], [5.938, 8.522, 0.537], [1.64, 5.341, 9.457], [5.978, 7.863, 3.677], [8.109, 8.541, 6.213], [3.392, 4.297, 2.423], [8.076, 5.073, 5.797], [10.0, 6.791, 8.246], [8.355, 8.336, 9.537], [8.487, 7.24, 1.638], [4.105, 4.685, 7.404], [7.139, 5.302, 8.544], [6.937, 3.236, 10.761], [1.639, 0.636, 10.218], [3.401, 6.883, 0.468], [5.168, 9.866, 5.49], [6.888, 4.899, 2.948], [3.361, 9.114, 2.821], [1.122, 8.448, 9.837], [8.709, 9.94, 4.114], [2.617, 1.301, 2.366], [1.954, 5.271, 5.358], [0.878, 3.246, 0.983], [9.072, 4.204, 0.967]], "La": [[3.403, 1.919, 5.654], [0.748, 7.084, 2.392], [2.436, 8.467, 6.117], [5.868, 0.667, 2.143], [4.405, 9.587, 8.777], [10.493, 2.992, 4.303], [7.277, 1.765, 6.412], [9.654, 0.013, 1.187], [10.057, 3.153, 8.367], [10.058, 10.418, 7.747]], "O": [[5.997, 10.107, 10.605], [4.652, 7.722, 10.435], [5.845, 0.894, 8.534], [6.737, 8.916, 4.925], [1.097, 9.865, 0.042], [0.887, 10.258, 6.005], [3.762, 2.558, 2.634], [7.748, 8.916, 7.953], [9.555, 2.252, 6.132], [7.859, 4.195, 7.337], [5.598, 5.733, 7.671], [5.024, 2.786, 10.575], [5.632, 0.71, 4.849], [2.955, 7.659, 1.93], [3.252, 0.719, 9.602], [0.902, 3.955, 10.211], [8.379, 1.264, 8.388], [3.055, 5.891, 6.564], [9.525, 5.8, 1.5], [6.253, 4.766, 9.961], [5.187, 4.652, 2.954], [1.707, 1.257, 3.881], [7.502, 7.759, 0.244], [8.599, 3.779, 10.12], [5.478, 8.725, 2.202], [3.011, 5.213, 3.948], [10.239, 8.109, 9.408], [9.962, 7.81, 6.819], [1.669, 9.205, 3.534], [5.033, 8.467, 6.827], [1.589, 4.296, 2.141], [8.622, 10.059, 10.073], [3.588, 10.689, 2.091], [5.392, 6.58, 4.807], [8.544, 10.335, 5.86], [3.782, 5.204, 0.868], [7.574, 6.75, 6.218], [1.022, 6.738, 4.855], [1.449, 3.629, 5.641], [1.743, 6.857, 10.507], [10.071, 2.93, 1.641], [0.388, 1.202, 9.139], [9.78, 8.436, 1.735], [7.21, 6.698, 2.81], [2.105, 8.76, 8.442], [9.239, 8.229, 4.439], [4.218, 8.877, 4.334], [0.419, 5.584, 8.221], [7.799, 10.431, 2.678], [7.41, 3.952, 1.575], [9.728, 5.303, 5.314], [4.738, 3.907, 5.811], [3.79, 10.581, 6.494], [3.955, 2.932, 7.903], [1.563, 1.597, 0.959], [10.105, 0.164, 3.622], [3.37, 5.087, 9.111], [8.392, 6.49, 8.889], [7.341, 1.526, 0.282], [7.468, 4.179, 4.44]]}}, "structure_relaxed_by_dft": {"cubic_cell_side_angstrom": 10.785, "positions_angstrom": {"Al": [[4.492, 1.832, 9.142], [4.492, 4.471, 10.301], [5.768, 6.889, 6.486], [7.277, 0.423, 9.624], [10.112, 6.986, 5.242], [0.837, 10.548, 4.293], [4.648, 5.022, 4.546], [5.904, 8.505, 0.543], [1.605, 5.364, 9.434], [5.962, 7.838, 3.679], [7.992, 8.538, 6.359], [3.375, 4.255, 2.455], [8.051, 5.073, 5.797], [9.957, 6.81, 8.187], [8.347, 8.347, 9.574], [8.468, 7.246, 1.645], [4.111, 4.649, 7.418], [7.174, 5.252, 8.635], [6.893, 3.246, 10.77], [1.664, 0.627, 10.186], [3.345, 6.869, 0.489], [5.22, 9.858, 5.473], [6.879, 4.896, 2.941], [3.429, 9.094, 2.799], [1.122, 8.448, 9.792], [8.671, 9.819, 4.092], [2.623, 1.313, 2.357], [1.967, 5.273, 5.396], [0.86, 3.219, 0.972], [9.051, 4.222, 0.928]], "La": [[3.395, 1.891, 5.66], [0.671, 7.265, 2.441], [2.474, 8.471, 6.08], [5.859, 0.711, 2.132], [4.457, 9.548, 8.751], [10.529, 3.006, 4.265], [7.266, 1.799, 6.403], [9.633, 0.075, 1.18], [10.056, 3.157, 8.311], [10.081, 10.432, 7.722]], "O": [[6.0, 10.089, 10.592], [4.604, 7.708, 10.44], [5.864, 0.912, 8.519], [6.824, 8.898, 4.86], [1.096, 9.859, 0.017], [0.921, 10.274, 6.003], [3.817, 2.521, 2.668], [7.597, 8.933, 8.047], [9.55, 2.238, 6.099], [7.861, 4.199, 7.342], [5.619, 5.662, 7.711], [4.99, 2.773, 10.576], [5.686, 0.711, 4.856], [2.912, 7.655, 1.945], [3.28, 0.671, 9.584], [0.849, 4.008, 10.224], [8.395, 1.279, 8.373], [3.12, 5.891, 6.563], [9.498, 5.798, 1.528], [6.193, 4.792, 10.026], [5.172, 4.665, 2.925], [1.693, 1.266, 3.865], [7.465, 7.746, 0.259], [8.52, 3.855, 10.053], [5.415, 8.688, 2.203], [3.008, 5.16, 3.979], [10.231, 8.159, 9.3], [9.806, 7.829, 6.748], [1.73, 9.226, 3.562], [5.1, 8.448, 6.786], [1.575, 4.093, 2.258], [8.634, 10.072, 10.064], [3.594, 10.684, 2.084], [5.372, 6.557, 4.807], [8.579, 10.221, 5.864], [3.673, 5.173, 0.887], [7.527, 6.747, 6.208], [1.036, 6.732, 4.917], [1.445, 3.63, 5.693], [1.712, 6.867, 10.475], [10.019, 2.895, 1.565], [0.44, 1.24, 9.095], [9.75, 8.464, 1.541], [7.187, 6.697, 2.81], [2.133, 8.745, 8.406], [9.442, 8.145, 4.136], [4.267, 8.87, 4.334], [0.41, 5.617, 8.169], [7.772, 10.407, 2.662], [7.409, 3.929, 1.587], [9.705, 5.293, 5.307], [4.758, 3.866, 5.816], [3.847, 10.565, 6.485], [3.938, 2.904, 7.906], [1.579, 1.587, 0.931], [10.069, 0.12, 3.616], [3.328, 5.055, 9.102], [8.382, 6.511, 8.894], [7.332, 1.542, 0.266], [7.426, 4.17, 4.45]]}}, "run_times": ["melt and quench on the learned potential PET-MAD-S 1.6, 6 runs (100 atoms): 6,902 to 7,239 s each on 4 vCPUs (AMD EPYC).", "r²SCAN+rVV10 relaxation in VASP, 6 runs (100 atoms): 236 to 939 s each on 16 vCPUs (AMD EPYC, Intel Xeon).", "r²SCAN response to a field in VASP, 4 runs (100 atoms): 1,166 to 2,790 s each on 16 vCPUs (AMD EPYC, Intel Xeon).", "r²SCAN+rVV10 force constants in VASP, 4 runs (100 atoms): 742 to 1,146 s each on 16 vCPUs (AMD EPYC, Intel Xeon).", "r²SCAN+rVV10 elastic constants in VASP, 5 runs (100 atoms): 1,005 to 1,650 s each on 16 vCPUs (AMD EPYC, Intel Xeon).", "HSE06 levels in VASP, 4 runs (100 atoms): 124 to 344 s each on 16 vCPUs (AMD EPYC, Intel Xeon).", "r²SCAN optical spectrum in VASP, 4 runs (100 atoms): 496 to 924 s each on 16 vCPUs (AMD EPYC).", "r²SCAN+rVV10 elastic constants in VASP, with no result: 928 s on 16 vCPUs (Intel Xeon)."]}